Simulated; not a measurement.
{"formula": "KCe2Br6", "space_group": "C2/m", "property": "Bader charges", "method": {"name": "r²SCAN+U (U = 1 eV on Ce), with Bader's analysis of the density", "program": "our DFT code", "known_error": "In our tests on over 100 crystals, our DFT code's and VASP's mean charges of an element differed by 0.01 e in the median, and by about 0.3 e at most, in perchlorates, where our DFT code's match a calculation with all the electrons."}, "notes": ["A Bader charge is not an oxidation state: in a salt it's usually smaller, and in an alloy it also counts how the atoms share the space.", "Our own script averages the atoms' charges, and gives any maximum of the density on a bond between two like atoms of a non-metal or metalloid to those atoms.", "The remaining notes are on the crystal's structure and ground state.", "In our tests on UO₂, CeO₂ and CeF₃, the gap in r²SCAN+U was about 1 to 3 eV too narrow (against the measured gaps in Chen and Kaltsoyannis, J. Phys. Chem. C 126, 11426, 2022; Lukens et al., Chemical Science, 2023; and Itoh et al., Journal of Luminescence, 2009).", "r²SCAN+U can choose the wrong magnetic order, or give one to a crystal that really has none."], "caution": "The crystal's structure or ground state is in some doubt; see the notes after the results.", "structure": {"cell": {"a": 7.808, "b": 13.443, "c": 6.937, "beta": 90.26}, "sites": [["K", "2a", 0, 0, 0], ["Ce", "4h", 0, 0.3365, 0.5], ["Br", "4i", 0.3582, 0, 0.7443], ["Br", "8j", 0.1786, 0.1804, 0.2603]], "relaxed_in": "r²SCAN+U (U = 1 eV on Ce)", "starting_structure": "a calculated one from the Alexandria database"}, "values": {"mean_charges_e": {"K": 0.87, "Ce": 1.82, "Br": -0.75}, "mean_basin_volumes_Å3": {"K": 23.5, "Ce": 23.2, "Br": 46.4}}, "ground_state": {"method": "r²SCAN+U", "program": "our DFT code", "energy_above_hull_meV_per_atom": 32, "magnetic_order": "ferromagnetic", "kind_of_order_is_decided_in_this_method": false}, "notes_on_the_results": {"notes": ["The basins leave out 4% of the cell, where the density is under 0.001 electrons per bohr³.", "The remaining notes are on the crystal's structure and ground state.", "The crystal's structure is within 0.1 Å of space group P-31m.", "The crystal's relaxation began in space group C2/c with 18 atoms in the primitive cell, and ended within 0.03 Å of the higher symmetry of space group C2/m.", "The magnetic order is undecided, since the lowest states are too close to rank with confidence."]}, "run_times": {"this_property": ["Our DFT code, r²SCAN+U single point with Bader charges (18 atoms, 96 k-points, spin-polarised): 3.4 min on 16 vCPUs (Intel Xeon)."]}}